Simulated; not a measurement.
{"defect": "N in place of O", "place": "1.4 Å into the amorphous Al₂O₃ from interface 2, amorphous InGaZnO₄ over amorphous Al₂O₃", "stack": "amorphous Al₂O₃ on amorphous InGaZnO₄", "series": ["N on the O site in a stack of amorphous Al₂O₃ on amorphous InGaZnO₄, by its depth at interface 2, amorphous InGaZnO₄ over amorphous Al₂O₃"], "model": "The clean cell has 270 atoms and is 11.0 × 11.0 Å in the plane. It repeats 14 Å of amorphous InGaZnO₄ and 11 Å of amorphous Al₂O₃, with no vacuum. The periodic stack has 14 Å of amorphous InGaZnO₄ and 11 Å of amorphous Al₂O₃, with two abrupt interfaces and no hydrogen. Both glasses were melted and quenched together, with walls to keep their cations from mixing, on the learned potential NEP89, and then annealed on the learned potential PET-MAD, while a restraint kept the layers from polarising along the normal. This one was chosen from 8 that r²SCAN relaxed, by their energies, gaps, built-in fields and odd coordinations. r²SCAN aged it by keeping whichever of 630 local disturbances lowered it, and relaxed its atoms and its period at a fixed area. The disorder of so small a cell leaves a built-in field of about 0.4 V/nm in the amorphous InGaZnO₄, in r²SCAN. It is one model of many possible local structures.", "method": "Plane-wave PAW DFT in our DFT code, with waves that fade out about a cutoff of 510 eV and end at 561, the one k-point (¼, ¼, ¼) and 0.01 eV of Gaussian smearing. The meta-GGA r²SCAN and the screened hybrid HSE06 each relaxed all the atoms, at a fixed lattice. The learned potential PET-MAD, which knows no charge, relaxed 52 starts near this site and proposed 14 forms. Rough neutral single points, and then the relaxed states' orbitals, suggested which charges could be stable with the Fermi level between about -0.1 and 4.2 eV on HSE06's scale below. No charge past ±4 was tried, nor past ±2 in a cell that differs from the clean one only by an O atom or an added H. This case is an exception, as its search went on to +5. r²SCAN relaxed the likeliest forms, and some that were built by rule, with the charge +2, +1, 0 or −1. In each charge that it held, it also relaxed any new form among the lowest two that another learned potential found from those forms and 32 or more distortions. That search had two rounds, whose starts and forms are counted together, repeats included. The second had more and other distortions, and handed up to twice as many forms to r²SCAN. In the end, in the model of the images, one Gaussian and its dipole were replaced, unless that gave a lower energy, by three Gaussian charges of either sign, at the defect's centre and 4 Å above and below it, which add up to its own and are fitted to the far atoms' potential. The forms were then ranked again. HSE06 relaxed the lowest of them and further starts, with the charge +5, +4, +3, +2, +1, 0 or −1. Each charge's lowest state was then solved again, in every functional, with a free spin and a search for lower electronic states. A charge counts only if it stays at the defect. Its periodic images are removed by this study's own solution of Komsa and Pasquarello's model, with a Gaussian charge and a fitted dipole between layers of calculated permittivity, lined up at the far atoms. As a check, HSE06 relaxed each state again in a cell of twice the area, without that search. A layer's band edges are calculated apart, in the same functional on a k-mesh, and lined up by the potential at its inner atoms. They are the bulk material's, and lack a thin layer's confinement, though a monolayer's are those of the lone sheet. A crystal's have r²SCAN's shift from spin–orbit coupling, which nothing else has, and a glass's lie in the tails of its bands. No energy has vibrations or temperature.", "known_errors": "Against 10 measured levels of dangling bonds at Si and SiC under SiO₂, HSE06 was 0.58 eV off on average (28% of the gap). That failed our check, as it did no better between like cases than predicting no change. On Si its +1/0 levels were on average 0.31 eV too low (28%), and its 0/−1 levels 0.13 eV too high (12%). On SiC those of a C adatom over a second-layer C, which may not be the measured centre, were 2.01 eV too high (62%). Against 46 measured levels of main-group defects in bulk crystals, placed in the middle of such stacks' channels, HSE06 gave a value for 43, and was 0.13 eV off on average (7% of the gap). That missed our marks, but beat predicting no change between like cases. Against 24 measured levels of transition metals placed likewise, HSE06 was 0.18 eV off on average (13% of the gap). That passed our check. Against 9 measured levels in insulators, which are less surely assigned, HSE06 gave a value for 7, and was 0.54 eV off on average (8% of the insulator's calculated gap), mostly too low. That missed our marks, but beat predicting no change between like cases. Against 36 measured valence offsets at insulators, HSE06 was 0.73 eV off on average (36% of their size), mostly too low. That missed our marks, but beat predicting no change between like cases. HSE06's isotropic hyperfine couplings were a median of 22% from 9 measured ones. That missed our marks, but beat predicting no change between like cases. This stack's HSE06 barrier for holes from amorphous InGaZnO₄ into amorphous Al₂O₃, as a mean over its interfaces, is 1.21 eV (127%) under one laboratory's measurement, and has the opposite sign, so which side's band edge is the higher is probably wrong here. A 4×4 k-mesh moved r²SCAN's formation energies of seven defects by up to 0.03 eV (about 1%) in a stack on Si that is 12 Å wide, and a Si vacancy's by 0.18 eV (about 5%) in one of 11 Å. The search for forms had one round unless the method says two, and it can miss a lower one, above all in a glass. After one round, a harder search put some charge over 0.1 eV lower in r²SCAN in 18 of 70 random defects, by 0.55 eV on average (19% of those formation energies) and up to 1.3. After two, a third round did so in 8 of 50 others, by 0.47 eV on average (23% of those formation energies) and up to 1.0. A state with fewer than two unpaired electrons had our DFT code's light search for lower electronic states, and its standard one lowered none of 180 such states. In 139 defects, VASP's r²SCAN levels on the same structures differed by 0.02 eV on average (0.8% of the first layer's HSE06 gap).", "notes": ["In HSE06 these atoms have left their sites in the clean stack, by up to 2.5 Å: in charge +5 and +4, N271, Zn46 and Al181; in charge +3, N271. The energies and levels of such a charge include that rearrangement.", "In HSE06's charge +5 and +3 the stack has rebonded well beyond the defect, and an atom over 5 Å away has moved by over 1 Å. Its energy and levels include that rearrangement.", "In HSE06's charge +5, +4, +3 and +2 the atoms that have moved or rebonded reach nearly or right across the cell, so that form may need its own periodic images. ", "In HSE06 the far atoms' potential fits the model of charge +5 and +4 poorly, so its correction is less sure.", "The defect may have further levels in its own layer's wider gap, since a charge whose orbital lies in the bands of amorphous InGaZnO₄ can't be kept on it here.", "A level within about 1 eV of an edge of amorphous Al₂O₃ may be that of a carrier which the glass traps by itself, beside the defect.", "In HSE06 the valence band of amorphous Al₂O₃ reaches into the gap of amorphous InGaZnO₄, to 0.18 eV, so a level or a Fermi level under that lies in that band.", "At a level outside the gap of amorphous InGaZnO₄, one of the two charges would in time give its carrier to those bands. It stays at the defect here, since this thin cell's gap is wider or its own atoms hold it."], "conventions": "Edges, levels and orbitals count from each functional's own valence edge of amorphous InGaZnO₄, where that layer comes nearest to the defect. A formation energy has the Fermi level there, and exchanges atoms with N₂ molecules and O₂ molecules. Atoms keep their numbers in the clean stack. The near atoms' places count from the defect's centre, with z across the layers. Each is at its periodic image nearest that, so a bond may cross the cell's edge. An IAO charge is an atom's charge in our DFT code's intrinsic atomic orbitals. A distortion includes any shift of whole layers against each other, which so small a cell can exaggerate.", "the_site_in_the_clean_stack_in_HSE06": {"atoms": [{"atom": "O194", "bonds_angstrom": ["Al 1.777", "Al 1.779", "Al 1.790"], "bond_angles_degrees": [106.8, 126.0, 127.2], "iao_charge": -0.91}]}, "band_edges_eV": {"HSE06": {"amorphous InGaZnO₄": {"valence": 0.0, "conduction": 2.62}, "amorphous Al₂O₃": {"valence": 0.18, "conduction": 5.62}}, "HISS": {"amorphous InGaZnO₄": {"valence": 0.0, "conduction": 3.55}, "amorphous Al₂O₃": {"valence": 0.12, "conduction": 6.62}}, "TASK": {"amorphous InGaZnO₄": {"valence": 0.0, "conduction": 2.47}, "amorphous Al₂O₃": {"valence": 0.08, "conduction": 6.2}}, "r²SCAN": {"amorphous InGaZnO₄": {"valence": 0.0, "conduction": 1.51}, "amorphous Al₂O₃": {"valence": 0.15, "conduction": 4.53}}}, "lowest held charges as the Fermi level rises through the gap of amorphous InGaZnO₄": {"HSE06": ["+5", "+4", "0", "−1"], "HISS": ["+5", "+4", "0", "−1"], "TASK": ["+5", "+4", "0", "−1"]}, "charge_transition_levels": [{"charges": "+5/+4", "eV": {"HSE06": 1.19, "HISS": 1.61, "TASK": 0.33}, "against amorphous InGaZnO₄": {"in the gap": ["HSE06", "HISS", "TASK"]}, "in_HSE06": {"both_charges_can_be_the_lowest": true, "mass_weighted_distortion_angstrom_root_u": 5.0, "note": "The two charges differ in their bonds, so the distortion and any relaxation energy include that rebonding, which may have a barrier.", "from the edges of amorphous InGaZnO₄, eV": {"over_valence": 1.19, "under_conduction": 1.44}, "from the edges of amorphous Al₂O₃, eV": {"over_valence": 1.01, "under_conduction": 4.43}, "at the fixed atoms of charge +5": {"vertical_level_eV": 2.75, "relaxation_energy_eV": 1.56}}}, {"charges": "+4/+3", "eV": {"HSE06": 2.63, "HISS": 3.35, "TASK": 1.77}, "against amorphous InGaZnO₄": {"over the conduction edge": ["HSE06"], "in the gap": ["HISS", "TASK"]}, "in_HSE06": {"both_charges_can_be_the_lowest": false, "mass_weighted_distortion_angstrom_root_u": 14.3, "note": "The two charges differ in their bonds, so the distortion and any relaxation energy include that rebonding, which may have a barrier.", "from the edges of amorphous InGaZnO₄, eV": {"over_valence": 2.63, "under_conduction": -0.01}, "from the edges of amorphous Al₂O₃, eV": {"over_valence": 2.45, "under_conduction": 2.99}}}, {"charges": "+4/0", "eV": {"HSE06": 1.52, "HISS": 2.0, "TASK": 0.5}, "against amorphous InGaZnO₄": {"in the gap": ["HSE06", "HISS", "TASK"]}, "in_HSE06": {"both_charges_can_be_the_lowest": true, "mass_weighted_distortion_angstrom_root_u": 28.9, "note": "The two charges differ in their bonds, so the distortion and any relaxation energy include that rebonding, which may have a barrier.", "from the edges of amorphous InGaZnO₄, eV": {"over_valence": 1.52, "under_conduction": 1.1}, "from the edges of amorphous Al₂O₃, eV": {"over_valence": 1.34, "under_conduction": 4.1}}}, {"charges": "+3/+2", "eV": {"HSE06": 1.4, "HISS": 1.79, "TASK": 0.48}, "against amorphous InGaZnO₄": {"in the gap": ["HSE06", "HISS", "TASK"]}, "in_HSE06": {"both_charges_can_be_the_lowest": false, "mass_weighted_distortion_angstrom_root_u": 19.7, "note": "The two charges differ in their bonds, so the distortion and any relaxation energy include that rebonding, which may have a barrier.", "from the edges of amorphous InGaZnO₄, eV": {"over_valence": 1.4, "under_conduction": 1.22}, "from the edges of amorphous Al₂O₃, eV": {"over_valence": 1.22, "under_conduction": 4.22}}}, {"charges": "+2/+1", "eV": {"HSE06": 1.22, "HISS": 1.84, "TASK": 0.18}, "against amorphous InGaZnO₄": {"in the gap": ["HSE06", "HISS", "TASK"]}, "in_HSE06": {"both_charges_can_be_the_lowest": false, "mass_weighted_distortion_angstrom_root_u": 7.4, "note": "The two charges differ in their bonds, so the distortion and any relaxation energy include that rebonding, which may have a barrier.", "from the edges of amorphous InGaZnO₄, eV": {"over_valence": 1.22, "under_conduction": 1.41}, "from the edges of amorphous Al₂O₃, eV": {"over_valence": 1.04, "under_conduction": 4.4}, "at the fixed atoms of charge +2": {"vertical_level_eV": 3.32, "relaxation_energy_eV": 2.1}}}, {"charges": "+1/0", "eV": {"HSE06": 0.82, "HISS": 1.04, "TASK": -0.45, "r²SCAN": -0.22}, "against amorphous InGaZnO₄": {"in the gap": ["HSE06", "HISS"], "under the valence edge": ["TASK", "r²SCAN"]}, "in_HSE06": {"both_charges_can_be_the_lowest": false, "mass_weighted_distortion_angstrom_root_u": 12.2, "note": "The two charges differ in their bonds, so the distortion and any relaxation energy include that rebonding, which may have a barrier.", "from the edges of amorphous InGaZnO₄, eV": {"over_valence": 0.82, "under_conduction": 1.8}, "from the edges of amorphous Al₂O₃, eV": {"over_valence": 0.64, "under_conduction": 4.8}, "eV in a cell of twice the area": 0.86}}, {"charges": "0/−1", "eV": {"HSE06": 2.18, "HISS": 2.9, "TASK": 1.27, "r²SCAN": 1.35}, "against amorphous InGaZnO₄": {"in the gap": ["HSE06", "HISS", "TASK", "r²SCAN"]}, "in_HSE06": {"both_charges_can_be_the_lowest": true, "mass_weighted_distortion_angstrom_root_u": 4.6, "from the edges of amorphous InGaZnO₄, eV": {"over_valence": 2.18, "under_conduction": 0.45}, "from the edges of amorphous Al₂O₃, eV": {"over_valence": 1.99, "under_conduction": 3.44}, "at the fixed atoms of charge 0": {"vertical_level_eV": 3.46, "relaxation_energy_eV": 1.28}, "at the fixed atoms of charge −1": {"vertical_level_eV": 0.28, "relaxation_energy_eV": 1.9}, "eV in a cell of twice the area": 2.18}}], "U = E(q+1) + E(q−1) − 2E(q), in eV, by q": {"+4": {"HSE06": 1.45, "HISS": 1.74, "TASK": 1.44}, "+3": {"HSE06": -1.23, "HISS": -1.56, "TASK": -1.29}, "+2": {"HSE06": -0.18, "HISS": 0.05, "TASK": -0.3}, "+1": {"HSE06": -0.4, "HISS": -0.8, "TASK": -0.63}, "0": {"HSE06": 1.36, "HISS": 1.86, "TASK": 1.72, "r²SCAN": 1.57}}, "charge_states": [{"charge": "+5", "formation_energy_eV": {"HSE06": -1.81, "HISS": -4.07}, "in_HSE06": {"net_spin_moment_mu_B": 0, "atoms": [{"atom": "N271", "bonds_angstrom": {"O135": 1.188, "O73": 1.358}, "bond_angles_degrees": [112.1], "iao_charge": 0.39}, {"atom": "Ga5", "bonds_angstrom": {"O121": 1.825, "O257": 1.831, "O96": 1.879, "O89": 1.922}, "bond_angles_degrees": [83.9, 107.0, 110.2, 114.0, 117.7, 118.0], "iao_charge": 1.08, "iao_charge_in_the_clean_stack": 1.09}, {"atom": "O135", "bonds_angstrom": {"N271": 1.188}, "iao_charge": -0.21, "iao_charge_in_the_clean_stack": -0.86}, {"atom": "Ga17", "bonds_angstrom": {"O64": 1.792, "O95": 1.83, "O243": 1.838, "O238": 1.989}, "bond_angles_degrees": [88.4, 92.4, 114.5, 116.7, 118.9, 119.7], "iao_charge": 1.07, "iao_charge_in_the_clean_stack": 1.06}, {"atom": "O131", "bonds_angstrom": {"Ga19": 1.824, "Zn45": 1.924, "Zn46": 2.122, "In22": 2.132}, "bond_angles_degrees": [91.6, 95.9, 99.0, 109.0, 121.0, 127.3], "iao_charge": -0.99, "iao_charge_in_the_clean_stack": -0.95}, {"atom": "In22", "bonds_angstrom": {"O203": 2.029, "O231": 2.052, "O64": 2.124, "O131": 2.132, "O77": 2.278}, "iao_charge": 1.25, "iao_charge_in_the_clean_stack": 1.23}, {"atom": "O65", "bonds_angstrom": {"Al181": 1.776, "Ga19": 1.846, "In35": 2.27}, "bond_angles_degrees": [114.2, 121.9, 123.9], "iao_charge": -0.87, "iao_charge_in_the_clean_stack": -0.95}, {"atom": "In25", "bonds_angstrom": {"O106": 2.11, "O225": 2.142, "O122": 2.219, "O229": 2.323, "O204": 2.453}, "iao_charge": 1.35, "iao_charge_in_the_clean_stack": 1.31}], "new_bonds_angstrom": {"In21–O72": 2.32, "In25–O204": 2.45, "In37–O218": 2.36, "In39–O117": 2.17, "Zn46–O77": 2.02, "Zn46–O128": 1.91, "Zn46–O131": 2.12, "O65–Al181": 1.78, "O73–N271": 1.36, "O86–Al185": 1.83, "O108–Al166": 2.16, "O118–Al160": 1.79, "O135–N271": 1.19, "O136–Al181": 1.86, "Al162–O239": 1.97, "Al166–O236": 2.04, "Al170–O222": 1.99, "Al177–O197": 1.9, "Al177–O207": 2.11, "Al187–O249": 1.86}, "broken_bonds_angstrom": {"Ga5–O135": 2.93, "Ga17–O131": 3.06, "In22–O65": 3.36, "In25–O117": 2.54, "In27–O118": 3.17, "In32–O135": 2.61, "In37–O100": 2.87, "In39–O72": 3.23, "Zn46–O65": 2.97, "Zn46–O92": 2.61, "Zn46–O136": 3.7, "Zn50–O243": 2.72, "O73–Al166": 2.33, "O86–Al143": 2.32, "O89–Al143": 2.53, "O97–Al187": 2.72, "O135–Al181": 2.82, "Al150–O236": 2.96, "Al165–O222": 2.78, "Al168–O250": 2.53}, "largest_move_of_a_host_atom_angstrom": {"within 5 Å": 2.53, "beyond": 1.77}, "localised_orbitals": [{"eV": 2.16, "spin": "both", "filling": 0.0, "share_on_the_near_atoms": 0.97, "largest_shares": {"N271": 0.5, "O135": 0.28, "O73": 0.09}}], "included_correction_for_periodic_images_eV": 2.15, "near_atoms_angstrom": {"N271": [-1.05, 0.22, 0.78], "O73": [-2.06, -0.27, 0.02], "O135": [-1.42, 0.57, 1.85], "Al160": [-1.57, -2.0, -0.35], "O89": [-0.74, -2.25, 1.2], "O267": [1.46, 1.91, -1.18], "Al177": [2.59, 0.56, -0.92], "O214": [2.76, 0.67, 0.96], "Al158": [-0.08, 2.32, -1.95], "O244": [-0.61, -2.45, -1.75], "O236": [-1.7, 1.57, -2.07], "O222": [2.77, -1.15, -0.94], "O208": [-2.19, 2.52, 0.34], "O93": [1.61, -1.86, 2.61], "O114": [0.15, 3.24, 1.77], "Al166": [-3.26, 1.57, -0.75], "Ga5": [-1.9, -2.18, 2.73], "Al181": [-1.58, 3.39, 1.76], "O257": [-3.61, -1.68, 2.34], "O121": [-1.19, -1.63, 4.32], "O96": [-1.84, -4.06, 2.61], "O77": [1.51, 3.33, 4.03], "Zn46": [0.71, 4.77, 2.86], "O65": [-2.11, 3.98, 3.35], "O231": [-1.35, 2.23, 5.56], "In35": [-3.23, 2.65, 4.81], "Zn45": [1.19, -4.36, 5.02], "Ga19": [-1.85, -5.29, 3.94], "In22": [0.14, 3.62, 5.83], "O131": [-0.21, 5.37, 4.67], "O238": [-2.87, -4.65, 5.31], "O243": [-1.17, -3.26, 6.83], "O203": [1.4, 2.97, 7.28], "O64": [-0.96, 4.65, 7.33], "Ga17": [-1.97, -4.9, 7.07], "O122": [0.22, 4.2, -8.0], "O229": [2.82, -5.27, -7.53], "O95": [-3.56, -4.92, 7.97], "O225": [1.91, 2.87, -9.71], "In25": [1.72, 4.99, -9.43], "O106": [0.2, -4.97, -10.47], "O204": [3.91, -4.95, -9.78]}}, "higher_forms_without_the_electronic_search": {"HSE06": [{"eV_higher": 0.93, "net_spin_moment_mu_B": 0, "new_bonds_angstrom": {"In21–O72": 2.34, "In37–O218": 2.36, "In39–O117": 2.18, "Zn46–O77": 2.01, "Zn46–O128": 1.96, "Zn46–O131": 2.06, "O65–Al181": 1.83, "O71–Al191": 2.16, "O73–N271": 1.47, "O86–Al185": 1.85, "O89–N271": 1.41, "O118–Al160": 1.75, "O135–N271": 1.38, "Al160–O255": 2.02, "Al162–O239": 1.93, "Al170–O222": 1.97, "Al177–O197": 1.92, "Al177–O207": 2.04, "Al187–O249": 1.86}, "broken_bonds_angstrom": {"Ga5–O135": 2.8, "Ga9–O89": 3.21, "Ga17–O131": 3.02, "In22–O65": 3.44, "In25–O117": 2.53, "In27–O118": 3.28, "In37–O100": 2.9, "In39–O72": 3.26, "Zn46–O65": 2.7, "Zn46–O92": 2.72, "Zn46–O136": 3.88, "Zn50–O243": 2.78, "O89–Al143": 3.33, "O97–Al187": 2.62, "Al150–O236": 2.84, "Al165–O222": 2.69, "Al168–O250": 2.49}}]}}, {"charge": "+4", "formation_energy_eV": {"HSE06": -0.62, "HISS": -2.46}, "in_HSE06": {"net_spin_moment_mu_B": 1, "atoms": [{"atom": "N271", "bonds_angstrom": {"O135": 1.308, "O73": 1.483}, "bond_angles_degrees": [108.3], "iao_charge": 0.14}, {"atom": "Ga5", "bonds_angstrom": {"O257": 1.831, "O121": 1.831, "O96": 1.888, "O89": 1.893}, "bond_angles_degrees": [85.7, 106.4, 110.9, 115.8, 115.9, 117.3], "iao_charge": 1.09, "iao_charge_in_the_clean_stack": 1.09}, {"atom": "O135", "bonds_angstrom": {"N271": 1.308, "Al181": 2.062, "In32": 2.338}, "bond_angles_degrees": [107.1, 108.1, 117.9], "iao_charge": -0.41, "iao_charge_in_the_clean_stack": -0.86}, {"atom": "Ga17", "bonds_angstrom": {"O64": 1.792, "O95": 1.835, "O243": 1.839, "O238": 1.976}, "bond_angles_degrees": [89.9, 93.9, 114.1, 114.5, 119.6, 120.0], "iao_charge": 1.07, "iao_charge_in_the_clean_stack": 1.06}, {"atom": "O131", "bonds_angstrom": {"Ga19": 1.833, "Zn45": 1.922, "In22": 2.123, "Zn46": 2.153}, "bond_angles_degrees": [92.1, 92.2, 99.0, 108.8, 120.6, 129.0], "iao_charge": -0.99, "iao_charge_in_the_clean_stack": -0.95}, {"atom": "In22", "bonds_angstrom": {"O203": 2.036, "O231": 2.049, "O131": 2.123, "O64": 2.136, "O77": 2.27}, "iao_charge": 1.25, "iao_charge_in_the_clean_stack": 1.23}, {"atom": "O65", "bonds_angstrom": {"Al181": 1.82, "Ga19": 1.857, "In35": 2.271}, "bond_angles_degrees": [111.6, 116.5, 131.4], "iao_charge": -0.86, "iao_charge_in_the_clean_stack": -0.95}, {"atom": "In25", "bonds_angstrom": {"O106": 2.112, "O225": 2.145, "O122": 2.214, "O229": 2.318, "O204": 2.452}, "iao_charge": 1.34, "iao_charge_in_the_clean_stack": 1.31}], "new_bonds_angstrom": {"In21–O72": 2.33, "In25–O204": 2.45, "In37–O218": 2.4, "In39–O117": 2.18, "Zn46–O77": 2.04, "Zn46–O128": 1.92, "Zn46–O131": 2.15, "O65–Al181": 1.82, "O73–N271": 1.48, "O86–Al185": 1.86, "O118–Al160": 1.81, "O135–N271": 1.31, "O136–Al181": 2.13, "Al162–O239": 1.97, "Al166–O236": 2.12, "Al170–O222": 1.99, "Al177–O197": 1.91, "Al177–O207": 2.1, "Al187–O249": 1.86}, "broken_bonds_angstrom": {"Ga5–O135": 3.27, "Ga17–O131": 3.02, "In22–O65": 3.29, "In25–O117": 2.56, "In27–O118": 3.15, "In37–O100": 2.82, "In39–O72": 3.22, "Zn46–O65": 2.87, "Zn46–O92": 2.56, "Zn46–O136": 3.61, "Zn50–O243": 2.67, "O89–Al143": 2.66, "O97–Al187": 2.76, "Al150–O236": 2.92, "Al165–O222": 2.78, "Al168–O250": 2.49}, "largest_move_of_a_host_atom_angstrom": {"within 5 Å": 2.2, "beyond": 0.81}, "hirshfeld_spins": {"N271": 0.65, "O135": 0.2}, "hyperfine_couplings_MHz": [{"atom": "N271", "isotope": "N-14", "isotropic": 43.6, "principal_values": [-2.7, 0.2, 133.4]}, {"atom": "O135", "isotope": "O-17", "isotropic": -24.4, "principal_values": [-91.6, 7.6, 10.6]}, {"atom": "Al181", "isotope": "Al-27", "isotropic": 35.9, "principal_values": [32.4, 33.2, 42.0]}, {"atom": "O73", "isotope": "O-17", "isotropic": -4.1, "principal_values": [-24.1, 4.3, 7.4]}], "localised_orbitals": [{"eV": -0.17, "spin": "up", "filling": 1.0, "share_on_the_near_atoms": 0.95, "largest_shares": {"N271": 0.48, "O135": 0.26, "O73": 0.09}}, {"eV": 3.86, "spin": "down", "filling": 0.0, "share_on_the_near_atoms": 0.44, "largest_shares": {"N271": 0.23, "O135": 0.06, "In28": 0.05}}, {"eV": 3.97, "spin": "down", "filling": 0.0, "share_on_the_near_atoms": 0.66, "largest_shares": {"N271": 0.38, "O135": 0.12}}], "included_correction_for_periodic_images_eV": 1.41, "near_atoms_angstrom": {"N271": [-1.08, 0.43, 0.99], "O73": [-2.1, -0.18, 0.1], "Al160": [-1.54, -1.88, -0.25], "O89": [-0.69, -2.21, 1.26], "O267": [1.48, 1.94, -1.18], "O135": [-1.7, 0.97, 2.01], "Al177": [2.61, 0.59, -0.92], "O244": [-0.62, -2.39, -1.7], "O214": [2.8, 0.66, 0.95], "Al158": [-0.07, 2.33, -1.95], "O236": [-1.62, 1.5, -2.14], "O222": [2.79, -1.12, -0.94], "O208": [-2.23, 2.54, 0.19], "Al166": [-3.14, 1.29, -0.67], "O114": [0.17, 3.18, 1.7], "O93": [1.69, -1.94, 2.65], "Al181": [-1.59, 3.02, 1.78], "Ga5": [-1.88, -2.21, 2.73], "In32": [-3.95, 0.41, 2.35], "O257": [-3.61, -1.71, 2.41], "O121": [-1.18, -1.66, 4.33], "O96": [-1.83, -4.09, 2.58], "O77": [1.48, 3.31, 4.01], "O65": [-2.04, 3.85, 3.33], "Zn46": [0.64, 4.72, 2.8], "O231": [-1.38, 2.2, 5.64], "In35": [-3.24, 2.63, 4.82], "Zn45": [1.16, -4.39, 4.99], "In22": [0.12, 3.59, 5.8], "Ga19": [-1.88, -5.38, 3.87], "O131": [-0.25, 5.34, 4.66], "O238": [-2.87, -4.7, 5.27], "O243": [-1.22, -3.27, 6.85], "O203": [1.38, 2.94, 7.26], "O64": [-0.94, 4.65, 7.33], "Ga17": [-1.98, -4.93, 7.03], "O122": [0.24, 4.21, -8.0], "O229": [2.83, -5.25, -7.53], "O95": [-3.56, -4.95, 7.96], "O225": [1.92, 2.88, -9.72], "In25": [1.73, 5.0, -9.43], "O106": [0.21, -4.97, -10.47], "O204": [3.91, -4.95, -9.79]}}}, {"charge": "+3", "formation_energy_eV": {"HSE06": 2.01, "HISS": 0.89}, "in_HSE06": {"net_spin_moment_mu_B": 0, "atoms": [{"atom": "N271", "bonds_angstrom": {"O73": 1.432, "O135": 1.512, "Al181": 1.894, "Al160": 1.99}, "bond_angles_degrees": [62.7, 63.3, 105.5, 112.0, 115.3, 174.4], "iao_charge": -0.2}, {"atom": "Ga5", "bonds_angstrom": {"O257": 1.847, "O121": 1.847, "O89": 1.918, "O96": 1.932}, "bond_angles_degrees": [78.5, 99.2, 104.0, 117.5, 120.3, 120.8], "iao_charge": 1.08, "iao_charge_in_the_clean_stack": 1.09}, {"atom": "O135", "bonds_angstrom": {"N271": 1.512, "Al181": 1.803, "In32": 2.451}, "bond_angles_degrees": [69.0, 106.6, 117.7], "iao_charge": -0.55, "iao_charge_in_the_clean_stack": -0.86}, {"atom": "In22", "bonds_angstrom": {"O203": 2.046, "O231": 2.062, "O64": 2.13, "O131": 2.138, "O77": 2.283}, "iao_charge": 1.23, "iao_charge_in_the_clean_stack": 1.23}, {"atom": "O65", "bonds_angstrom": {"Ga19": 1.804, "Zn46": 2.081, "In35": 2.316}, "bond_angles_degrees": [90.2, 111.2, 142.2], "iao_charge": -0.96, "iao_charge_in_the_clean_stack": -0.95}, {"atom": "In27", "bonds_angstrom": {"O116": 2.068, "O69": 2.072, "O257": 2.145, "O198": 2.169}, "bond_angles_degrees": [81.0, 93.6, 96.4, 103.1, 107.0, 156.6], "iao_charge": 1.28, "iao_charge_in_the_clean_stack": 1.25}, {"atom": "O118", "bonds_angstrom": {"Al191": 1.77, "Al160": 1.838, "Al143": 1.838}, "bond_angles_degrees": [105.2, 107.8, 110.1], "iao_charge": -0.9, "iao_charge_in_the_clean_stack": -0.88}, {"atom": "In37", "bonds_angstrom": {"O203": 2.064, "O261": 2.116, "O242": 2.121, "O68": 2.236, "O218": 2.363}, "iao_charge": 1.21, "iao_charge_in_the_clean_stack": 1.18}], "new_bonds_angstrom": {"In21–O72": 2.34, "In25–O204": 2.48, "In37–O218": 2.36, "In39–O117": 2.18, "Zn46–O77": 2.07, "Zn46–O128": 2.13, "O73–N271": 1.43, "O86–Al185": 1.86, "O118–Al160": 1.84, "O135–N271": 1.51, "Al160–N271": 1.99, "Al162–O239": 2.0, "Al166–O236": 2.2, "Al170–O222": 2.03, "Al177–O197": 1.91, "Al177–O207": 2.15, "Al181–N271": 1.89, "Al187–O249": 1.86}, "broken_bonds_angstrom": {"Ga5–O135": 2.38, "In22–O65": 3.2, "In27–O118": 3.19, "In37–O100": 2.91, "In39–O72": 3.23, "Zn46–O136": 3.55, "O86–Al143": 2.53, "O97–Al187": 2.67, "Al150–O236": 2.81, "Al165–O222": 2.78}, "largest_move_of_a_host_atom_angstrom": {"within 5 Å": 1.08, "beyond": 1.11}, "included_correction_for_periodic_images_eV": 0.89, "near_atoms_angstrom": {"N271": [-1.17, 0.03, 0.34], "Al181": [-0.99, 1.76, 1.08], "Al160": [-1.48, -1.83, -0.29], "O135": [-1.55, 0.2, 1.79], "O73": [-2.4, -0.22, -0.35], "O267": [1.39, 1.85, -1.18], "Al177": [2.57, 0.56, -0.87], "O89": [-0.69, -2.39, 1.22], "O244": [-0.62, -2.42, -1.76], "O214": [2.83, 0.62, 1.0], "Al158": [-0.1, 2.34, -2.02], "O222": [2.74, -1.16, -0.91], "O114": [0.26, 2.71, 1.67], "O236": [-1.67, 1.57, -2.24], "O208": [-2.26, 2.53, 0.25], "Al166": [-3.3, 1.45, -0.77], "Ga5": [-1.83, -1.98, 2.7], "O93": [1.78, -2.13, 2.66], "O118": [-2.73, -3.14, 0.02], "In32": [-3.93, 0.48, 2.32], "O257": [-3.63, -1.63, 2.44], "O121": [-1.11, -1.55, 4.35], "Al143": [-1.84, -4.43, 0.99], "O69": [4.6, -1.89, 0.99], "O96": [-1.89, -3.91, 2.7], "Zn46": [0.12, 4.47, 2.7], "Al191": [-3.25, -3.87, -1.5], "O77": [1.32, 3.43, 4.03], "O65": [-1.82, 4.19, 3.41], "O198": [4.38, -2.65, 3.63], "O231": [-1.33, 2.32, 5.69], "In35": [-3.09, 2.78, 4.74], "In27": [-5.15, -3.1, 2.1], "Ga19": [-1.84, -5.12, 4.04], "In22": [0.11, 3.78, 5.93], "O116": [-4.52, -4.84, 3.04], "O131": [-0.46, -5.27, 5.25], "O203": [1.41, 2.99, 7.29], "O64": [-0.92, 4.73, 7.54], "In37": [2.41, 4.25, 8.58], "O68": [4.46, 3.49, 8.15], "O242": [2.13, -4.65, 8.57], "O261": [0.79, 4.21, 9.95], "O218": [3.31, 4.79, 10.7]}}}, {"charge": "+2", "formation_energy_eV": {"HSE06": 3.41, "HISS": 2.67}, "in_HSE06": {"net_spin_moment_mu_B": 1, "atoms": [{"atom": "N271", "bonds_angstrom": {"O73": 1.39, "Al160": 1.823, "Al181": 1.897}, "bond_angles_degrees": [66.4, 97.9, 130.7], "iao_charge": -0.41}, {"atom": "O73", "bonds_angstrom": {"N271": 1.39, "Al160": 1.797}, "bond_angles_degrees": [68.4], "iao_charge": -0.4, "iao_charge_in_the_clean_stack": -0.95}, {"atom": "Zn46", "bonds_angstrom": {"O114": 1.973, "O65": 1.983, "O77": 2.111, "O92": 2.184}, "bond_angles_degrees": [82.3, 93.8, 110.5, 116.4, 120.8, 127.3], "iao_charge": 1.55, "iao_charge_in_the_clean_stack": 1.54}, {"atom": "O136", "bonds_angstrom": {"Al185": 1.753, "Al143": 1.812, "Zn55": 1.937}, "bond_angles_degrees": [109.0, 119.1, 122.4], "iao_charge": -1.03, "iao_charge_in_the_clean_stack": -1.06}, {"atom": "Al166", "bonds_angstrom": {"O209": 1.717, "O139": 1.732, "O208": 1.74, "O108": 1.944}, "bond_angles_degrees": [84.1, 92.0, 106.7, 112.5, 118.0, 137.3], "iao_charge": 1.35, "iao_charge_in_the_clean_stack": 1.33}, {"atom": "O86", "bonds_angstrom": {"Al191": 1.789, "Al159": 1.792, "Al185": 1.945}, "bond_angles_degrees": [95.7, 122.2, 129.1], "iao_charge": -0.89, "iao_charge_in_the_clean_stack": -0.9}, {"atom": "Al143", "bonds_angstrom": {"O96": 1.796, "O136": 1.812, "O118": 1.844, "O92": 1.925, "O89": 2.148}, "iao_charge": 1.25, "iao_charge_in_the_clean_stack": 1.23}, {"atom": "O97", "bonds_angstrom": {"Al165": 1.797, "Al170": 1.866, "Ga9": 1.939}, "bond_angles_degrees": [107.1, 110.5, 139.3], "iao_charge": -0.85, "iao_charge_in_the_clean_stack": -0.84}], "new_bonds_angstrom": {"Zn46–O77": 2.11, "O73–N271": 1.39, "O86–Al185": 1.94, "O108–Al166": 1.94, "Al160–N271": 1.82, "Al162–O239": 2.01, "Al170–O222": 2.1, "Al177–O197": 1.91, "Al177–O207": 2.12, "Al181–N271": 1.9, "Al187–O249": 1.89}, "broken_bonds_angstrom": {"Zn46–O136": 2.65, "O73–Al166": 2.58, "O86–Al143": 2.33, "O97–Al187": 2.62, "Al165–O222": 2.76}, "largest_move_of_a_host_atom_angstrom": {"within 5 Å": 1.07, "beyond": 0.74}, "hirshfeld_spins": {"N271": 0.56, "O73": 0.3}, "hyperfine_couplings_MHz": [{"atom": "O73", "isotope": "O-17", "isotropic": -32.0, "principal_values": [-143.9, 22.2, 25.6]}, {"atom": "N271", "isotope": "N-14", "isotropic": 33.0, "principal_values": [-1.1, 0.3, 99.9]}, {"atom": "Al160", "isotope": "Al-27", "isotropic": -27.2, "principal_values": [-30.2, -27.6, -23.7]}, {"atom": "Al181", "isotope": "Al-27", "isotropic": 9.2, "principal_values": [4.5, 5.5, 17.7]}], "localised_orbitals": [{"eV": 2.85, "spin": "down", "filling": 0.0, "share_on_the_near_atoms": 0.96, "largest_shares": {"N271": 0.53, "O73": 0.28}}], "included_correction_for_periodic_images_eV": 0.28, "near_atoms_angstrom": {"N271": [-0.65, 0.15, -0.39], "Al160": [-0.84, -1.66, -0.54], "Al181": [-1.08, 1.33, 1.03], "O73": [-1.94, -0.25, -0.71], "O267": [1.53, 1.89, -1.24], "O135": [-1.83, 0.15, 2.05], "Al177": [2.61, 0.5, -0.92], "O89": [-0.85, -2.55, 0.95], "O114": [0.1, 2.43, 1.6], "O214": [2.81, 0.57, 0.94], "Al158": [0.02, 2.35, -2.03], "O222": [2.69, -1.23, -1.0], "O208": [-2.22, 2.34, 0.17], "O244": [-0.45, -2.59, -1.92], "O93": [1.48, -1.79, 2.45], "O236": [-1.41, 1.63, -2.74], "O97": [1.67, -3.45, -0.12], "Ga9": [0.87, -3.38, 1.65], "Al165": [1.17, -3.37, -1.84], "Al166": [-3.61, 1.72, -0.67], "Al170": [3.46, -2.93, -0.04], "Al185": [-2.16, 4.07, -0.4], "O139": [-3.96, 1.05, -2.23], "Zn46": [-0.28, 4.18, 2.44], "O209": [-4.72, 1.2, 0.53], "O118": [-3.35, -3.56, 0.41], "Al143": [-1.86, -4.44, 1.05], "O96": [-1.76, -3.81, 2.73], "Al191": [-3.34, -3.91, -1.3], "O92": [-0.1, -5.22, 0.97], "O77": [1.18, 3.52, 3.81], "O108": [-3.77, 3.54, -1.33], "O136": [-2.48, 4.86, 1.13], "O86": [-2.06, -5.15, -1.16], "O65": [-1.73, 4.2, 3.8], "Al159": [-1.02, 5.4, -2.55], "Zn55": [-4.07, 4.48, 2.18]}}}, {"charge": "+1", "formation_energy_eV": {"HSE06": 4.63, "HISS": 4.51, "r²SCAN": 5.62}, "in_HSE06": {"net_spin_moment_mu_B": 0, "atoms": [{"atom": "N271", "bonds_angstrom": {"O73": 1.611, "Al160": 1.846, "Al181": 1.872, "Al158": 2.147}, "bond_angles_degrees": [61.4, 89.3, 103.6, 110.9, 114.5, 145.0], "iao_charge": -0.65}, {"atom": "O89", "bonds_angstrom": {"Al160": 1.753, "Ga9": 1.99, "Ga5": 2.005}, "bond_angles_degrees": [102.9, 120.6, 129.0], "iao_charge": -0.81, "iao_charge_in_the_clean_stack": -0.79}, {"atom": "Al143", "bonds_angstrom": {"O136": 1.809, "O118": 1.849, "O96": 1.86, "O92": 1.897, "O86": 1.999}, "iao_charge": 1.25, "iao_charge_in_the_clean_stack": 1.23}, {"atom": "Al165", "bonds_angstrom": {"O212": 1.699, "O244": 1.779, "O251": 1.801, "O97": 1.853}, "bond_angles_degrees": [88.1, 102.2, 104.0, 111.1, 119.4, 129.1], "iao_charge": 1.38, "iao_charge_in_the_clean_stack": 1.35}, {"atom": "O222", "bonds_angstrom": {"Al177": 1.761, "Al162": 1.852, "Al170": 2.153}, "bond_angles_degrees": [92.4, 101.3, 140.0], "iao_charge": -0.9, "iao_charge_in_the_clean_stack": -0.91}], "new_bonds_angstrom": {"O73–N271": 1.61, "O86–Al185": 2.22, "Al158–N271": 2.15, "Al160–N271": 1.85, "Al162–O239": 2.04, "Al170–O222": 2.15, "Al177–O197": 1.92, "Al177–O207": 2.09, "Al181–N271": 1.87}, "broken_bonds_angstrom": {"O89–Al143": 2.5, "Al165–O222": 2.65}, "largest_move_of_a_host_atom_angstrom": {"within 5 Å": 1.05, "beyond": 0.72}, "included_correction_for_periodic_images_eV": 0.08, "near_atoms_angstrom": {"N271": [-0.53, 0.47, -0.62], "Al160": [-0.75, -1.36, -0.56], "Al181": [-1.07, 1.27, 0.99], "O73": [-2.01, -0.13, -0.8], "O89": [-0.75, -2.31, 0.91], "O135": [-1.84, 0.13, 2.02], "O267": [1.58, 1.94, -1.18], "Al177": [2.61, 0.5, -0.92], "Al158": [-0.09, 2.15, -1.89], "O114": [0.06, 2.4, 1.63], "O222": [2.57, -1.26, -0.99], "O214": [2.83, 0.55, 0.95], "O244": [-0.44, -2.45, -1.87], "O208": [-2.36, 2.22, 0.26], "O93": [1.49, -1.79, 2.48], "Ga5": [-1.84, -1.74, 2.5], "O236": [-1.56, 1.65, -2.8], "Al166": [-3.39, 1.1, -0.61], "Ga9": [0.74, -3.34, 1.74], "Al165": [1.13, -3.3, -1.86], "O97": [1.69, -3.63, -0.13], "O212": [1.98, -2.6, -3.15], "Al170": [3.47, -2.96, -0.03], "Al162": [3.47, -1.58, -2.57], "O96": [-1.64, -3.82, 2.59], "O118": [-3.38, -3.57, 0.45], "Al143": [-1.87, -4.55, 0.89], "O92": [-0.08, -5.15, 0.98], "O136": [-2.4, 4.74, 1.14], "O251": [0.63, -5.03, -1.96], "O86": [-2.02, -5.02, -1.05]}}, "change of HSE06's formation energy in a cell of twice the area, eV": -0.04, "higher_forms_without_the_electronic_search": {"r²SCAN": [{"eV_higher": 0.38, "net_spin_moment_mu_B": 0, "new_bonds_angstrom": {"In39–O117": 2.31, "O73–N271": 1.64, "Al160–N271": 1.84, "Al165–O269": 2.0, "Al177–N271": 1.96, "Al181–N271": 1.85}, "broken_bonds_angstrom": {"In22–O65": 2.9, "In39–O72": 3.13, "Al162–O269": 2.6}}]}}, {"charge": "0", "formation_energy_eV": {"HSE06": 5.45, "HISS": 5.55, "r²SCAN": 5.4}, "in_HSE06": {"net_spin_moment_mu_B": 1, "atoms": [{"atom": "N271", "bonds_angstrom": {"Al177": 1.851, "Al181": 1.855, "Al160": 1.858}, "bond_angles_degrees": [106.4, 126.0, 127.5], "iao_charge": -0.77}], "new_bonds_angstrom": {"Al160–N271": 1.86, "Al177–N271": 1.85, "Al181–N271": 1.85}, "largest_move_of_a_host_atom_angstrom": {"within 5 Å": 0.09, "beyond": 0.03}, "hirshfeld_spins": {"N271": 0.75}, "hyperfine_couplings_MHz": [{"atom": "N271", "isotope": "N-14", "isotropic": 19.4, "principal_values": [-19.7, -19.4, 97.4]}, {"atom": "Al160", "isotope": "Al-27", "isotropic": -31.7, "principal_values": [-33.0, -32.0, -30.2]}, {"atom": "Al177", "isotope": "Al-27", "isotropic": -31.0, "principal_values": [-32.3, -30.8, -30.0]}, {"atom": "Al181", "isotope": "Al-27", "isotropic": -30.4, "principal_values": [-32.0, -30.1, -29.1]}], "localised_orbitals": [{"eV": 2.94, "spin": "down", "filling": 0.0, "share_on_the_near_atoms": 0.96, "largest_shares": {"N271": 0.71}}], "included_correction_for_periodic_images_eV": 0.0, "near_atoms_angstrom": {"N271": [0.0, 0.0, 0.0], "Al177": [1.76, 0.31, -0.47], "Al181": [-1.06, 1.11, 1.04], "Al160": [-1.08, -1.42, -0.53], "O267": [1.47, 1.93, -1.23], "O73": [-2.62, -0.71, -0.67], "O222": [2.26, -1.23, -1.1], "O135": [-1.94, 0.04, 2.09], "O89": [-0.94, -2.54, 0.89], "O114": [-0.05, 2.35, 1.71], "O214": [2.69, 0.52, 1.03], "O208": [-2.24, 1.99, 0.05], "O244": [-0.43, -2.32, -1.92], "Al158": [0.0, 2.47, -2.07], "O93": [1.36, -1.79, 2.48], "O236": [-1.38, 1.62, -2.74], "Al166": [-3.46, 0.77, -0.58]}}, "change of HSE06's formation energy in a cell of twice the area, eV": 0.0, "higher_forms_without_the_electronic_search": {"r²SCAN": [{"eV_higher": 0.88, "net_spin_moment_mu_B": 1, "new_bonds_angstrom": {"O93–Al177": 1.82, "Al160–N271": 1.87, "Al170–O222": 1.96, "Al177–N271": 1.81, "Al181–N271": 1.85}, "broken_bonds_angstrom": {"Zn48–O93": 3.06, "Al165–O222": 2.64, "Al177–O267": 3.01}}]}}, {"charge": "−1", "formation_energy_eV": {"HSE06": 7.63, "HISS": 8.44, "r²SCAN": 6.74}, "in_HSE06": {"net_spin_moment_mu_B": 0, "atoms": [{"atom": "N271", "bonds_angstrom": {"Al177": 1.801, "Al181": 1.802, "Al160": 1.825}, "bond_angles_degrees": [101.7, 120.4, 122.6], "iao_charge": -1.15}], "new_bonds_angstrom": {"Al160–N271": 1.83, "Al177–N271": 1.8, "Al181–N271": 1.8}, "largest_move_of_a_host_atom_angstrom": {"within 5 Å": 0.36, "beyond": 0.1}, "localised_orbitals": [{"eV": 0.51, "spin": "both", "filling": 1.0, "share_on_the_near_atoms": 0.74, "largest_shares": {"O73": 0.32, "N271": 0.23, "O267": 0.08, "O207": 0.07}}, {"eV": 0.84, "spin": "both", "filling": 1.0, "share_on_the_near_atoms": 0.92, "largest_shares": {"N271": 0.57, "O236": 0.09}}], "included_correction_for_periodic_images_eV": 0.1, "near_atoms_angstrom": {"N271": [-0.12, 0.32, -0.4], "Al160": [-1.03, -1.25, -0.58], "Al177": [1.68, 0.34, -0.47], "Al181": [-1.04, 1.13, 0.92], "O89": [-0.86, -2.41, 0.88], "O222": [2.24, -1.23, -1.05], "O135": [-1.89, 0.1, 2.05], "O267": [1.63, 2.01, -1.19], "Al158": [-0.04, 2.18, -1.87], "O73": [-2.69, -0.79, -0.63], "O114": [-0.07, 2.37, 1.71], "O214": [2.69, 0.53, 1.02], "O244": [-0.44, -2.33, -1.91], "O208": [-2.38, 1.99, 0.11], "O93": [1.41, -1.78, 2.52], "O236": [-1.49, 1.59, -2.76], "Al166": [-3.5, 0.72, -0.57]}}, "change of HSE06's formation energy in a cell of twice the area, eV": 0.01, "higher_forms_without_the_electronic_search": {"r²SCAN": [{"eV_higher": 1.09, "net_spin_moment_mu_B": 0, "new_bonds_angstrom": {"O93–Al177": 1.87, "Al160–N271": 1.79, "Al170–O222": 1.93, "Al177–N271": 1.76, "Al181–N271": 1.78}, "broken_bonds_angstrom": {"Zn48–O93": 3.05, "Al165–O222": 2.66, "Al177–O267": 3.1}}]}}], "to_add_to_HSE06's_formation_energies_eV": {"with O from amorphous Al₂O₃ that is in equilibrium with the element Al": -5.0}, "charges_tried_and_not_held": {"r²SCAN": {"+2": "a hole lay in the stack's own filled states, wholly or in part"}}, "agreement_of_the_functionals": {"formation_energies_of_one_sign": "7 of 7"}, "run_times": ["r²SCAN relaxation in our DFT code, 19 runs (270 atoms): 71 to 888 s each on 16 vCPUs (AMD EPYC, Intel Xeon, Intel Xeon 6975P-C, Intel Xeon Platinum 8488C).", "search of the defect's forms with the learned potential PET-MAD, 2 runs (270 atoms): 147 to 285 s each on 16 vCPUs (AMD EPYC, Intel Xeon).", "r²SCAN single point with a search for lower states in our DFT code, 5 runs (270 atoms): 135 to 550 s each on 16 vCPUs (AMD EPYC, AMD EPYC 9R45, Intel Xeon).", "r²SCAN rough single points on the proposed forms in our DFT code, 4 runs (270 atoms): 162 to 247 s each on 16 vCPUs (Intel Xeon).", "relaxations with a learned potential, and not DFT, 6 runs (270 atoms): 10 to 21 s each on one shared H100.", "HSE06 relaxation in our DFT code (270 atoms): 19 s on one H200.", "HSE06 single point with a search for lower states in our DFT code (270 atoms): 35 s on one H200.", "HSE06 relaxation in our DFT code, 4 runs (270 atoms): 467 to 1,740 s each on 16 vCPUs (AMD EPYC, Intel Xeon).", "HSE06 relaxation in our DFT code, 3 runs (270 atoms): 374 to 2,151 s each on 32 vCPUs (AMD EPYC).", "HSE06 relaxation in our DFT code, 8 runs (270 to 540 atoms): 43 to 126 s each on one H100.", "HSE06 single point with a search for lower states in our DFT code, 7 runs (270 atoms): 652 to 1,331 s each on 32 vCPUs (AMD EPYC, Intel Xeon).", "HISS single point with a search for lower states in our DFT code, 8 runs (270 atoms): 52 to 63 s each on one H100.", "TASK single point with a search for lower states in our DFT code, 3 runs (270 atoms): 129 to 213 s each on 16 vCPUs (AMD EPYC, Intel Xeon).", "TASK single point with a search for lower states in our DFT code, 5 runs (270 atoms): 13 to 15 s each on one H100.", "HSE06 single point with a search for lower states in our DFT code, 5 runs (270 atoms): 61 to 208 s each on one H100.", "r²SCAN relaxation in our DFT code (270 atoms): 16 s on one H100.", "HSE06 relaxation in our DFT code (540 atoms): 555 s on 60 vCPUs (Intel Xeon)."]}